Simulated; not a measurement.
{"formula": "LaMnSi2", "space_group": "Cmcm", "property": "dilute substitutional solute", "of": {"solute": "Y"}, "method": {"name": "r²SCAN supercell, relaxed in a fixed cell and corrected for its strain", "program": "dft", "known_error": "In pure non-magnetic metals, plain r²SCAN missed 22 measured heats of solution by 0.13 eV on average and up to 0.5, 32 changes of volume by 0.6 Å³ and up to 3.8, with transition metals' the worst, and 18 bindings with a vacancy by 0.07 eV and up to 0.2, and all three heats at saturation were 0.3 to 0.7 eV too high; no compound was checked; no magnet was checked in this functional."}, "notes": ["One atom of Y took the place of one of La or Mn or Si in an antiferromagnetic supercell of 80 atoms that repeats every 9.3 Å, and the atoms were relaxed in the fixed cell. Each of four unlike sites was calculated.", "An element's sites are numbered in the order in which the structure lists them.", "The remaining notes are on the crystal's structure and ground state.", "r²SCAN can give a metal moments that are too large, or that the real one lacks, and can choose the wrong order."], "structure": {"cell": {"a": 4.268, "b": 17.694, "c": 4.159}, "sites": [["La", "4c", 0, 0.0995, 0.25], ["Mn", "4c", 0, 0.7508, 0.25], ["Si", "4c", 0, 0.3272, 0.25], ["Si", "4c", 0, 0.4668, 0.25]], "relaxed_in": "r²SCAN", "starting_structure": "a measured one from the Crystallography Open Database"}, "values": {"replaces": "La", "heat_of_solution_from_its_element_eV": -1.56, "chemical_potential_of_the_replaced_atom_for_that_heat_from_its_element_eV": -1.85, "heat_of_solution_at_saturation_eV": 0.27, "change_of_volume_Å3_per_solute_atom": -7.8}, "ground_state": {"method": "r²SCAN", "program": "dft", "energy_above_hull_meV_per_atom": 0, "magnetic_order": "antiferromagnetic"}, "notes_on_the_results": {"notes": ["Its heat of solution on La is −1.56 eV, counted from hcp Y (space group P6_3/mmc, ferromagnetic in r²SCAN, unlike the real metal; the moments lower that metal by about 40 meV per Y atom), so dissolving it gives off heat. That is for the growth of the host that favours the solute most, with a chemical potential, counted from the element at 0 K, of −1.85 eV for La, in equilibrium with solid LaSi₂ from the Materials Project and solid MnSi from the Materials Project. The heat would be 0.51 eV on Mn, 1.86 eV on Si2 and 3.33 eV on Si1, in the growth that favours each. So those differences needn't be site preferences. The Y prefers the site of La to that of Mn by 2.07 eV where the host is grown poorest in La or Mn, and the site of La to that of Mn by 1.72 eV where it is poorest in Si. At saturation the heat on La is 0.27 eV, with chemical potentials, counted from the elements at 0 K, of −1.83 eV for Y and −1.85 eV for La, in equilibrium with solid LaSi₂ from the Materials Project and solid YMn₂Si₂ from the Materials Project. The higher the heat at saturation, the less dissolves.", "With the Y on La, relaxing moves the nearest atoms: 10 Si by 0.03 Å inwards; 4 Mn by 0.03 Å inwards. The Y stays on the site, and as nearest neighbours has 10 Si at 3.12 to 3.22 Å and 4 Mn at 3.35 to 3.41 Å. By the cell's stress and the host's bulk modulus, each atom of Y would shrink the crystal by 7.8 Å³, or 40% of a mean atom's volume. The Y has next to no moment.", "On Mn the Y would change the volume by +22.1 Å³, and has 4 Si at 2.69 to 2.73 Å and 4 Mn at 3.04 Å. On Si2 it would change the volume by +16.6 Å³, ends 0.79 Å off the site, and has 3 Si at 2.69 to 2.72 Å and 3 La at 2.95 to 3.08 Å. On Si1 it would change the volume by +18.3 Å³, and has 4 Mn at 2.68 to 2.74 Å and 1 Si at 2.80 Å.", "No site between the atoms was calculated. Each cell was relaxed again after the Y had been pushed 0.3 Å off its place, so that no symmetry could hold it. That lowered the cell's energy by 0.19 eV for the lone Y on Si2, and the results above are for that form. A lower form may still have been missed. Zero-point motion and the entropy of vibrations are left out."]}, "run_times": {"this_property": ["Choice of a supercell: 2 s on 16 vCPUs (Intel Xeon).", "r²SCAN single point (16 atoms, 540 k-points, spin-polarised): 1.8 min on 4 vCPUs (Intel Xeon 6975P-C).", "r²SCAN single point, 2 runs (16 atoms, 540 k-points, spin-polarised): 4.8 to 4.9 min each on 4 vCPUs (Intel Xeon).", "r²SCAN single point, 5 runs (80 atoms, 108 k-points, spin-polarised): 5.3 to 7.3 min each on 32 vCPUs (AMD EPYC), summing to 32 min.", "r²SCAN relaxation in a fixed cell, 13 runs (80 atoms, 12 k-points, spin-polarised): from 2.0 min (4 steps) to 4.2 min (6 steps) on 16 vCPUs (AMD EPYC), summing to 39 min.", "Together these used 28 vCPU-hours.", "Its runs, timed or not, include those on the perfect crystal, but not any shared ones behind its elements' energies and its competing phases."]}}